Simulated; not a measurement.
{"formula": "MgNi2O4", "space_group": "Pbcm", "property": "plasma frequency and Fermi velocity", "method": {"name": "r²SCAN+U (U = 2.4 eV on Ni)", "program": "The DFT code and BoltzTraP2 26.3.1", "known_error": "In our tests on 28 metals, its plasma frequencies missed the measured ones by 13% in the median and were mostly too high, most of all in the magnets Fe and FeSn, at 1.7 and 2.6 times the measured."}, "notes": ["These figures depend on the U, and this method can leave a real Mott insulator metallic.", "These are the figures of the magnetic order that is given, and can change much with that order.", "The remaining notes are on the crystal's structure and ground state.", "r²SCAN+U can choose the wrong magnetic order, or give one to a crystal that really has none."], "caution": "Some of these results are doubtful; see the notes after them.", "structure": {"cell": {"a": 2.89, "b": 9.405, "c": 9.24}, "sites": [["Mg", "4d", 0.2175, 0.1451, 0.25], ["Ni", "8e", 0.2687, 0.6136, 0.5701], ["O", "4c", 0.1641, 0.25, 0], ["O", "4d", 0.2826, 0.795, 0.25], ["O", "8e", 0.2756, 0.527, 0.1132]], "relaxed_in": "r²SCAN+U (U = 2.4 eV on Ni)", "starting_structure": "a calculated one from the Materials Project"}, "values": {"plasma_frequency_eV": null, "rms_fermi_velocity_1e5_m_per_s": null, "resistivity_times_mean_free_path_1e-16_ohm_m2": null, "spin_polarisation_of_current_percent": null}, "ground_state": {"method": "r²SCAN+U", "program": "dft", "energy_above_hull_meV_per_atom": 73, "magnetic_order": "ferromagnetic", "kind_of_order_is_decided_in_this_method": false}, "notes_on_the_results": {"notes": ["BoltzTraP2 interpolated the bands from 368 irreducible k-points. The sums over the Fermi surface are at 300 K, without spin–orbit coupling. The plasma frequency is Drude's, unscreened. All electrons are taken to have one mean free path λ, which isn't calculated. Correlations that make electrons heavier are left out. The figures below failed a check, so they are only a guide, and aren't given as values.", "The plasma frequency is 0.19 eV along c, 0.18 along a and 0.16 along b, with a root mean square of 0.18. The root-mean-square velocity is 1.19 × 10⁵ m/s.", "The resistivity times λ is 1900 × 10⁻¹⁶ Ω m² along a, 2000 along c and 2300 along b, with a harmonic mean of 2100. A product of over 999 isn't given as a value, since it is only rough, and the k-mesh's noise can make it far too low.", "The mean plasma frequency is 0.18 eV for the majority spin and 0.00 eV for the minority spin, which add in squares. In these sums the two spins have 0.01 and 0.00 states per eV and atom. With one relaxation time, the current's spin polarisation is 100%, in favour of the majority spin.", "With under 0.02 states per eV and atom at the Fermi level the sums are unsure, since the k-meshes may miss or misjudge such small pockets of carriers. The valence and conduction bands overlap by next to nothing, if at all, so the number of carriers depends strongly on the temperature.", "A plasma frequency under 0.2 eV may be mostly the k-mesh's noise.", "The remaining notes are on the crystal's structure and ground state.", "Another structure of this formula, one from our own calculations in space group Imma, lies 70 meV per atom below the crystal.", "The magnetic order is undecided, since the lowest states are too close to rank with confidence.", "The crystal comes out as a metal with its U, which suits insulators: a U favours moments, and an order of charges or orbitals that would open a gap can be missed."]}, "run_times": {"this_property": ["r²SCAN+U single point with band energies, 8 runs (28 atoms, 352 k-points, spin-polarised): from 43 s to 2.5 min (both of those: bands at 160 k-points) on 16 vCPUs, summing to 10 min.", "BoltzTraP2, band interpolation and Boltzmann transport, 3 runs (28 atoms, 7 bands): from 4 s (65 irreducible k-points) to 6 s (368 irreducible k-points) on 4 vCPUs (Intel Xeon), summing to 14 s.", "Together these used 2.8 vCPU-hours."]}}